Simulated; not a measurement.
{"film": "amorphous In–Ga–Zn oxide (In:Ga:Zn = 3:2:1)", "defect": "an oxygen vacancy", "method": "Plane-wave PAW DFT in VASP 6.6.1, with the potentials In_d, Ga_d_GW, Zn, O and H, at 450 eV, in a periodic amorphous cell of about 72 metal atoms, made self-consistent at the one k-point (¼, ¼, ¼). Each run begins with a rough one in PBEsol, which in a charged cell gives a BRMIX warning, as it starts from neutral atoms. Every run is a single point at a structure that r²SCAN relaxed in our DFT code, in a cell that a learned potential had quenched. A defect's structure is a minimum from a search about one site. It needn't be the lowest there, nor its charge the stable one. The cell has one defect for about 100 O, and a uniform background cancels any charge. Its O are matched to the perfect film's by the least movement, which also names any vacant site, and a distance from the defect is from the nearest of that site and its H. r²SCAN and LAK are meta-GGAs, and HSE06 is a screened hybrid. A shift is a core electron's binding energy, as XPS sees it, less its element's mean in the perfect cell. An initial-state shift has no hole, and is that of the depth of r²SCAN's 1s level, for the metals too. A shift with the hole comes from the cost in total energy of taking an electron from one atom's O 1s, In 3d, Ga 2p or Zn 2p shell and out of the cell, while the valence electrons relax, without spin, and the atoms and the other core electrons are held. That cost less the 1s level's depth is set against its mean over eight O, or two atoms of that metal, drawn at random from the perfect cell, and the difference is added to the initial-state shift. A defect's cell is aligned with the perfect one on the levels of the half of the atoms that lie furthest from the defect. The atoms described are any hydroxyl's O, the nearest metal to any H on metal and, where electrons are trapped, the nearby metal or pair of metals whose spheres gain most s electrons in r²SCAN. Beside an H, those must also match the metals that hold the electrons in our DFT code. If that leaves no O or no metal, the most changed one is added, which is that within 4 Å whose 1s level the defect moves most, up or down. In, Ga and Zn count as bonded to O within 2.65, 2.35 and 2.5 Å, and to H within 2.45, 2.2 and 2.25, and H to O within 1.3.", "film's_making": "The film is modelled by 8 cubic, periodic and stoichiometric cells of 174 atoms, with no surface and no hydrogen of their own. A learned potential cooled each from a melt, at 10 K/ps from 1,900 to 700 K, at no pressure. r²SCAN relaxed the cells to zero pressure, though a cube keeps a shear stress of about 1 GPa, and aged them: it put a vacancy (neutral, and +2) or a proton at each O, or a hydride beside each metal atom, relaxed, undid that and relaxed again, and kept any form that was over 0.04 eV lower with no O–O or metal–metal bond. A wider search can still find lower ones. A sputtered or ALD film isn't made so, and its structure may differ.", "known_errors": "An initial-state shift can have the wrong sign beside a defect: in our first 450 or so defects, r²SCAN's hole added 0.4 to 1.0 eV at a hydroxyl, and took 0.3 to 1.0 eV from a metal with trapped electrons, 0.2 ± 0.1 from a hydride's metal and 0.1 ± 0.2 from an O beside a vacancy. Beside a charged defect that was alone, with no free carriers, the shifts would be roughly 0.2 eV higher for each positive charge and lower for each negative one, which can be 100% of them, and that isn't added. The few drawn atoms leave the zero of the shifts with a hole unsure by about 0.04 eV, or 8% of a shift of 0.5 eV. In five defects' cells, a cutoff of 600 eV or four k-points moved r²SCAN's shifts by at most 0.01 eV, or 2% of their mean size. Between gases, such shifts were within about 5% of those of PySCF with all electrons, though each metal had only two or three gases. No larger cell was tried, and no second code has repeated a film.", "lab_check": "Against hydroxyls' measured O 1s shifts in eight crystalline hydroxides and oxyhydroxides, r²SCAN's were 14% (0.16 eV) off on average, mostly too small, which passes our bar of 25%. LAK's and HSE06's were 12% off. In amorphous InGaZnO₄, ZnGa₂O₄ and ZnAl₂O₄, seven separations of O 1s from a metal's line, less the same in that metal's own oxide, were 92% (0.23 eV) off in r²SCAN, which misses that bar, though the sources themselves scatter by 0.1 to 0.3 eV. The shifts of metal–metal bonds in GaSe and InSe had the right sign and were 33% too small, but are too few for a test. No shift at a vacancy or a hydride was checked.", "series": "XPS shifts: oxygen vacancies in amorphous In–Ga–Zn oxide (In:Ga:Zn = 3:2:1)", "cell": {"name": "cell 8, site 85", "atoms_with_no_defect": "In36 Ga24 Zn12 O102", "side_Å": 13.08, "film's_density_g/cm³": 6.15}, "charge": "+2", "metals_about_the_vacant_site_in_the_perfect_film": "In4", "atoms_within_4_Å_of_the_defect_or_described_below,_by_their_numbers_in_this_cell,_xyz_in_Å": "the vacant site: 0.00 0.00 0.00; In 25: 0.99 0.05 -2.11; In 28: 1.96 0.94 1.16; O 85: -1.73 -0.38 1.81; O 127: 2.48 0.26 -0.67; O 100: 1.21 -0.75 2.15; In 3: -2.61 0.30 -0.02; In 1: -0.43 -2.12 1.97; O 156: -1.91 2.24 0.55; O 139: -2.41 -1.52 -0.95; O 162: 0.67 2.28 -1.95; O 147: 0.66 2.23 2.19; O 112: 0.02 -3.19 0.15; In 34: -1.23 1.51 2.56; O 163: -0.76 0.42 -3.22; O 79: 1.31 -1.90 -2.84", "atoms": [{"line": "O 1s of atom 127", "is": "the most changed O within 4 Å", "neighbours_(and_how_many_O_each_metal_has)": "In at 2.02 Å (4 O), In at 2.07 Å (5 O), In at 2.19 Å (5 O)", "from_the_defect_Å": 2.58, "in_the_perfect_film": "In at 2.06 Å (5 O), In at 2.07 Å (5 O), In at 2.15 Å (6 O)", "moved_from_there_Å": 0.23, "initial-state_shift_in_r²SCAN_eV": 0.66, "of_which_the_change_from_the_perfect_film_eV": 1.14, "shift_with_the_hole_eV": {"r²SCAN": 0.38, "LAK": 0.4, "HSE06": 0.45}}, {"line": "In 3d of atom 25", "is": "the most changed metal within 4 Å", "neighbours": "O at 2.07, 2.10, 2.11, 2.11 and 2.26 Å; nearest metal Ga at 2.91 Å", "from_the_defect_Å": 2.33, "in_the_perfect_film": "O at 2.10, 2.15, 2.16, 2.19, 2.20 and 2.34 Å; nearest metal Ga at 3.00 Å", "moved_from_there_Å": 0.25, "initial-state_shift_in_r²SCAN_eV": 0.5, "of_which_the_change_from_the_perfect_film_eV": 0.92, "shift_with_the_hole_eV": {"r²SCAN": 0.5, "LAK": 0.49, "HSE06": 0.59}}], "other_atoms_within_4_Å": {"columns": "the atom (and its neighbours), its distance from the defect in Å, its initial-state shift in r²SCAN, and the change in that from the perfect film, in eV", "rows": ["In 28 (4 O, was 5 O) 2.46 0.34 0.59", "O 85 (In4) 2.54 0.17 0.25", "O 100 (In2Ga, was In3Ga) 2.58 0.35 0.06", "In 3 (5 O, was 6 O) 2.63 -0.18 0.21", "In 1 (6 O) 2.92 -0.03 -0.05", "O 156 (In3) 2.99 -0.19 0.21", "O 139 (In2Ga) 3.00 -0.26 0.29", "O 162 (InGa2) 3.08 0.41 0.38", "O 147 (In3Zn) 3.19 0.46 0.20", "O 112 (In4) 3.20 -0.04 -0.04", "In 34 (5 O) 3.22 -0.06 0.07", "O 163 (In2GaZn) 3.34 0.68 0.38", "O 79 (In3) 3.66 0.36 0.33"]}, "initial-state_shifts_in_r²SCAN_of_the_cell's_101_O": {"mean_change_from_the_perfect_film_of_the_10_within_4_Å_eV": 0.32, "greatest_eV": {"here": 1.34, "at_the_same_sites_in_the_perfect_film": 1.36}, "number_over_+0.8_eV": {"here": 2, "at_the_same_sites_in_the_perfect_film": 2}}, "rough_addition_to_the_shifts_beside_the_defect_if_it_were_alone,_with_no_background_or_free_carriers,_as_a_point_charge_in_the_film's_calculated_static_permittivity_eV": 0.36, "mean_seconds_for_one_hole_on_16_vCPUs,_with_the_last_two_starting_from_r²SCAN's_orbitals": {"the start in PBEsol": 346, "r²SCAN": 488, "LAK": 599, "HSE06": 3701}, "run_times": ["r²SCAN ground state, with core levels and field gradients, in VASP, 2 runs (173 to 174 atoms): 557 to 703 s each on 16 vCPUs (Intel Xeon).", "single points with a core hole in r²SCAN, then LAK, then HSE06, in VASP, 2 runs (173 atoms): 3,495 to 6,775 s each on 16 vCPUs (AMD EPYC, Intel Xeon).", "LAK ground state, with core levels and field gradients, in VASP (173 atoms): 672 s on 16 vCPUs (Intel Xeon).", "HSE06 ground state, with core levels and field gradients, in VASP (173 atoms): 2,856 s on 16 vCPUs (AMD EPYC)."]}